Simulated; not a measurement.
{"formula": "C7H4CuNS2", "space_group": "I-4", "property": "Bader charges", "method": {"name": "r²SCAN+rVV10, with Bader's analysis of the density", "program": "our DFT code", "known_error": "In our tests on over 100 crystals, our DFT code's and VASP's mean charges of an element differed by 0.01 e in the median, and by about 0.3 e at most, in perchlorates, where our DFT code's match a calculation with all the electrons."}, "notes": ["Sites are numbered by element in the order of the structure's list, and are given only where an element's atoms differ by 0.05 e or more.", "A Bader charge is not an oxidation state: in a salt it's usually smaller, and in an alloy it also counts how the atoms share the space.", "Our own script averages the atoms' charges, and gives any maximum of the density on a bond between two like atoms of a non-metal or metalloid to those atoms.", "The remaining notes are on the crystal's structure and ground state.", "r²SCAN+rVV10 puts Cu's and Ag's filled d levels too high, so such a compound's gap is typically 0.6 to 1.1 eV too narrow, and can close."], "structure": {"cell": {"a": 10.546, "c": 13.413}, "sites": [["N", "8g", 0.0695, 0.1322, 0.3226], ["H", "8g", 0.0334, 0.3625, 0.979], ["H", "8g", 0.1166, 0.7006, 0.2733], ["H", "8g", 0.1258, 0.5908, 0.1086], ["H", "8g", 0.2006, 0.2022, 0.0072], ["Cu", "8g", 0.0362, 0.865, 0.4444], ["C", "8g", 0.0369, 0.3121, 0.0493], ["C", "8g", 0.0491, 0.7215, 0.2146], ["C", "8g", 0.0531, 0.6611, 0.1231], ["C", "8g", 0.0479, 0.1917, 0.2325], ["C", "8g", 0.0592, 0.8291, 0.6805], ["C", "8g", 0.1321, 0.2232, 0.065], ["C", "8g", 0.1373, 0.1636, 0.1576], ["S", "8g", 0.0342, 0.2247, 0.5827], ["S", "8g", 0.0575, 0.7519, 0.795]], "relaxed_in": "r²SCAN+rVV10", "starting_structure": "a measured one from the Crystallography Open Database"}, "values": {"mean_charges_e": {"N": -1.31, "H": 0.07, "Cu": 0.52, "C": 0.06, "S": 0.04}, "charges_of_unlike_sites_e": {"C1": -0.04, "C2": -0.02, "C3": -0.03, "C4": 0.44, "C5": 0.3, "C6": 0.0, "C7": -0.22, "S1": -0.2, "S2": 0.28}, "mean_basin_volumes_Å3": {"N": 12.3, "H": 6.4, "Cu": 13.9, "C": 10.6, "S": 26.7}}, "ground_state": {"method": "r²SCAN+rVV10", "program": "our DFT code", "energy_above_hull_meV_per_atom": 215, "magnetic_order": "none"}, "notes_on_the_results": {"notes": ["The basins leave out 4% of the cell, where the density is under 0.001 electrons per bohr³.", "The remaining notes are on the crystal's structure and ground state.", "Its volume ends 6% smaller than in the measured structure from which it began. The calculation leaves out thermal and zero-point expansion."]}, "run_times": {"this_property": ["Our DFT code, r²SCAN+rVV10 single point with Bader charges (60 atoms, 4×4×4 k-mesh): 39 s on 16 vCPUs (AMD EPYC)."]}}